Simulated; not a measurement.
{"formula": "Pb2ZrTiO6", "space_group": "R3", "property": "band gap under pressure", "method": {"name": "r²SCAN, from cells of slightly less and more volume with the shape and atoms relaxed, at 0 K", "program": "dft", "known_error": "In our tests of r²SCAN on nine mostly stiff crystals without moments, the gap's dE/d ln V was on average 1.0 eV from the measured one and its dE/dP 7 meV per GPa, though a soft crystal's error per GPa can be many times that."}, "notes": ["The slopes leave out spin–orbit coupling, which can change them.", "The remaining notes are on the crystal's structure and ground state.", "In a wide-gap oxide of Ti, V, Nb, Ta, Mo or W, the gap in r²SCAN is typically 0 to 15% below the measured edge of absorption, by our tests.", "With spin–orbit coupling a gap in r²SCAN is usually too narrow, so it needn't be nearer the real one than the gap without."], "caution": "Some of these results are doubtful; see the notes after them.", "structure": {"cell": {"a": 11.489, "c": 14.283}, "sites": [["Pb", "3a", 0, 0, 0], ["Pb", "3a", 0, 0, 0.4888], ["Pb", "9b", 0.0087, 0.5078, 0.9918], ["Pb", "9b", 0.1698, 0.3414, 0.8315], ["Zr", "3a", 0, 0, 0.7219], ["Zr", "9b", 0.1678, 0.3362, 0.5589], ["Ti", "3a", 0, 0, 0.2319], ["Ti", "9b", 0.0055, 0.5021, 0.7296], ["O", "9b", 0.0007, 0.7411, 0.4532], ["O", "9b", 0.0092, 0.2655, 0.9656], ["O", "9b", 0.0145, 0.7642, 0.9597], ["O", "9b", 0.0551, 0.8973, 0.6224], ["O", "9b", 0.0784, 0.1643, 0.1261], ["O", "9b", 0.0984, 0.4255, 0.1273], ["O", "9b", 0.164, 0.0874, 0.2912], ["O", "9b", 0.1784, 0.0735, 0.7905]], "relaxed_in": "r²SCAN", "starting_structure": "a calculated one from the Open Quantum Materials Database"}, "values": {"gap_slope_with_pressure_meV_per_GPa": null, "gap_slope_with_log_volume_eV": null, "least_direct_gap_slope_with_log_volume_eV": null, "hydrostatic_bulk_modulus_GPa": null}, "ground_state": {"method": "r²SCAN", "program": "dft", "energy_above_hull_meV_per_atom": 32, "band_gap_eV": 3.1, "band_gap_with_spin_orbit_eV": 2.98, "magnetic_order": "none"}, "notes_on_the_results": {"notes": ["Under pressure the structure rearranges, with atoms moving by up to 0.24 Å, so the numbers that follow may be far off, and don't count as results. With 2% less and more volume (steps of 0.02 in ln V), and the shape and atoms relaxed, the pressure changes by +1.92 and −1.57 GPa, which is a bulk modulus of 87.3 GPa. Each 1% of volume changes a by 0.25% and c by 0.50%. The r²SCAN gap changes by −158 meV when squeezed and by +83 meV when stretched. Those make no single slope. The squeezed side alone gives a dE/d ln V of 7.92 eV and the stretched side 4.16, and neither counts as a result. The least direct gap changes by −158 meV when squeezed and by +138 meV when stretched. Those make no single slope. The squeezed side alone gives a dE/d ln V of 7.92 eV and the stretched side 6.90, and neither counts as a result.", "The remaining notes are on the crystal's structure and ground state.", "Another structure of this formula, one from the Materials Project in space group P4mm, lies 10 meV per atom below the crystal.", "The ground state's band edges weren't searched for again with spin–orbit coupling, so its gap with that may be too wide."]}, "run_times": {"this_property": ["r²SCAN relaxation in a fixed cell, 5 runs (40 atoms, 81 k-points): from 64 s (5 steps) to 1.9 min (10 steps) on 16 vCPUs (AMD EPYC), summing to 7.3 min.", "r²SCAN single point with band energies, 3 runs (40 atoms, 3×3×3 k-mesh): from 12 s to 14 s (both of those: bands at 8 k-points) on 16 vCPUs (AMD EPYC), summing to 39 s.", "Together these used 2.1 vCPU-hours."]}}